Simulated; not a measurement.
{"series": "Ions by the loss of NMe2 from Ti(NMe2)₃₋ₙ(OH)ₙ, in the gas", "what_changes": "the number of NMe2 ligands that OH replaces, n", "about": "These values are gathered from the members' own records, and the series may have further members that aren't given here. A pair of members is compared in the methods that have both. The methods disagree on it if two put it in opposite orders, each by more than any stated margin, and it's otherwise too close to tell if one is within that margin. Signs are counted likewise. A percentage is null where the mean size is within the margin. Agreement between methods doesn't show that they're right.", "quantities": [{"quantity": "the threshold at 0 K of dissociative attachment, with the electron on what is lost, in eV", "methods_and_checks": ["A threshold is the least energy that an electron has to bring for the parts at rest, with no barrier or resonance calculated, and a negative one means that the step gives out energy. Single points in PySCF, in a triple-zeta basis with diffuse functions (quadruple zeta for CCSD(T)), on ωB97X-D3(BJ) structures, with a shared spin–orbit shift and, unless the value is vertical, zero-point energy. A member may never have been made. Each ion has the lowest form that any start reached. Other isomers weren't searched for, and may lie lower. Thresholds of attachment aren't checked against measurements."], "members": [{"member": "e⁻ + Ti(NMe2)3 → Ti(NMe2)2 + NMe2⁻", "ωB97M-V": 3.1, "PBE0-D3(BJ)": 3.04, "r²SCAN-D4": 3.01, "B2GP-PLYP-D3(BJ)": 3.2}, {"member": "e⁻ + Ti(NMe2)2(OH) → Ti(NMe2)(OH) + NMe2⁻", "ωB97M-V": 3.05, "PBE0-D3(BJ)": 3.04, "r²SCAN-D4": 3.05, "B2GP-PLYP-D3(BJ)": 3.16}, {"member": "e⁻ + Ti(NMe2)(OH)2 → Ti(OH)2 + NMe2⁻", "ωB97M-V": 3.0, "PBE0-D3(BJ)": 3.03, "r²SCAN-D4": 3.1, "B2GP-PLYP-D3(BJ)": 3.08, "CCSD(T)": 3.24}], "agreement": {"margin": 0.05, "all methods": {"on_each_member's_sign": {"agree": 3, "disagree": 0}, "on_each_pair's_order": {"agree": 0, "disagree": 1, "too_close_to_tell": 2}}, "PBE0-D3(BJ) against ωB97M-V": {"on_each_member's_sign": {"agree": 3, "disagree": 0}, "on_each_pair's_order": {"agree": 0, "disagree": 0, "too_close_to_tell": 3}, "mean_difference": -0.0133, "mean_absolute_difference_as_percent_of_the_mean_size": 1.1, "mean_absolute_difference_in_changes_between_members_as_percent_of_their_mean_size": 90.0}, "r²SCAN-D4 against ωB97M-V": {"on_each_member's_sign": {"agree": 3, "disagree": 0}, "on_each_pair's_order": {"agree": 0, "disagree": 1, "too_close_to_tell": 2}, "mean_difference": 0.00333, "mean_absolute_difference_as_percent_of_the_mean_size": 2.1, "mean_absolute_difference_in_changes_between_members_as_percent_of_their_mean_size": 190.0}, "B2GP-PLYP-D3(BJ) against ωB97M-V": {"on_each_member's_sign": {"agree": 3, "disagree": 0}, "on_each_pair's_order": {"agree": 1, "disagree": 0, "too_close_to_tell": 2}, "mean_difference": 0.0967, "mean_absolute_difference_as_percent_of_the_mean_size": 3.2, "mean_absolute_difference_in_changes_between_members_as_percent_of_their_mean_size": 30.0}}}, {"quantity": "the threshold at 0 K of dissociative ionisation, in eV", "methods_and_checks": ["A threshold is the least energy that an electron has to bring for the parts at rest, with no barrier or resonance calculated, and a negative one means that the step gives out energy. Single points in PySCF, in a triple-zeta basis with diffuse functions (quadruple zeta for CCSD(T)), on ωB97X-D3(BJ) structures, with a shared spin–orbit shift and, unless the value is vertical, zero-point energy. A member may never have been made. Each ion has the lowest form that any start reached. Other isomers weren't searched for, and may lie lower. The check that follows covers only the members that are marked as within it. On 16 measured thresholds of dissociative ionisation (of halomethanes, three hydrides and three carbonyls), ωB97M-V is off by a mean of 0.25 eV (2.1%), which passes the limit of 3% that was set beforehand, as do its trends."], "members": [{"member": "e⁻ + Ti(NMe2)3 → Ti(NMe2)2⁺ + NMe2 + 2 e⁻", "ωB97M-V": 9.27, "PBE0-D3(BJ)": 9.16, "r²SCAN-D4": 9.18, "B2GP-PLYP-D3(BJ)": 9.32}, {"member": "e⁻ + Ti(NMe2)2(OH) → Ti(NMe2)(OH)⁺ + NMe2 + 2 e⁻", "ωB97M-V": 9.63, "PBE0-D3(BJ)": 9.58, "r²SCAN-D4": 9.6, "B2GP-PLYP-D3(BJ)": 9.71}], "agreement": {"margin": 0.05, "all methods": {"on_each_member's_sign": {"agree": 2, "disagree": 0}, "on_each_pair's_order": {"agree": 1, "disagree": 0}}, "PBE0-D3(BJ) against ωB97M-V": {"on_each_member's_sign": {"agree": 2, "disagree": 0}, "on_each_pair's_order": {"agree": 1, "disagree": 0}, "mean_difference": -0.08, "mean_absolute_difference_as_percent_of_the_mean_size": 0.8, "mean_absolute_difference_in_changes_between_members_as_percent_of_their_mean_size": 16.7}, "r²SCAN-D4 against ωB97M-V": {"on_each_member's_sign": {"agree": 2, "disagree": 0}, "on_each_pair's_order": {"agree": 1, "disagree": 0}, "mean_difference": -0.06, "mean_absolute_difference_as_percent_of_the_mean_size": 0.6, "mean_absolute_difference_in_changes_between_members_as_percent_of_their_mean_size": 16.7}, "B2GP-PLYP-D3(BJ) against ωB97M-V": {"on_each_member's_sign": {"agree": 2, "disagree": 0}, "on_each_pair's_order": {"agree": 1, "disagree": 0}, "mean_difference": 0.065, "mean_absolute_difference_as_percent_of_the_mean_size": 0.7, "mean_absolute_difference_in_changes_between_members_as_percent_of_their_mean_size": 8.3}}}, {"quantity": "the threshold at 0 K of dissociative attachment, with the electron on what remains, in eV", "methods_and_checks": ["A threshold is the least energy that an electron has to bring for the parts at rest, with no barrier or resonance calculated, and a negative one means that the step gives out energy. Single points in PySCF, in a triple-zeta basis with diffuse functions (quadruple zeta for CCSD(T)), on ωB97X-D3(BJ) structures, with a shared spin–orbit shift and, unless the value is vertical, zero-point energy. A member may never have been made. Each ion has the lowest form that any start reached. Other isomers weren't searched for, and may lie lower. Thresholds of attachment aren't checked against measurements."], "members": [{"member": "e⁻ + Ti(NMe2)3 → Ti(NMe2)2⁻ + NMe2", "note": "In the reference determinant of B2GP-PLYP-D3(BJ), Ti(NMe2)2⁻ is a mixture of spins (⟨S²⟩ is 1.41, against 0.75 for a pure doublet), which makes B2GP-PLYP-D3(BJ) less sure.", "ωB97M-V": 3.17, "PBE0-D3(BJ)": 3.19, "r²SCAN-D4": 3.22, "B2GP-PLYP-D3(BJ)": 3.49}, {"member": "e⁻ + Ti(NMe2)2(OH) → Ti(NMe2)(OH)⁻ + NMe2", "note": "In the reference determinant of B2GP-PLYP-D3(BJ), Ti(NMe2)(OH)⁻ is a mixture of spins (⟨S²⟩ is 1.30, against 0.75 for a pure doublet), which makes B2GP-PLYP-D3(BJ) less sure.", "ωB97M-V": 3.08, "PBE0-D3(BJ)": 3.16, "r²SCAN-D4": 3.22, "B2GP-PLYP-D3(BJ)": 3.38}], "agreement": {"margin": 0.05, "all methods": {"on_each_member's_sign": {"agree": 2, "disagree": 0}, "on_each_pair's_order": {"agree": 0, "disagree": 0, "too_close_to_tell": 1}}, "PBE0-D3(BJ) against ωB97M-V": {"on_each_member's_sign": {"agree": 2, "disagree": 0}, "on_each_pair's_order": {"agree": 0, "disagree": 0, "too_close_to_tell": 1}, "mean_difference": 0.05, "mean_absolute_difference_as_percent_of_the_mean_size": 1.6, "mean_absolute_difference_in_changes_between_members_as_percent_of_their_mean_size": 66.7}, "r²SCAN-D4 against ωB97M-V": {"on_each_member's_sign": {"agree": 2, "disagree": 0}, "on_each_pair's_order": {"agree": 0, "disagree": 0, "too_close_to_tell": 1}, "mean_difference": 0.095, "mean_absolute_difference_as_percent_of_the_mean_size": 3.0, "mean_absolute_difference_in_changes_between_members_as_percent_of_their_mean_size": 100.0}, "B2GP-PLYP-D3(BJ) against ωB97M-V": {"on_each_member's_sign": {"agree": 2, "disagree": 0}, "on_each_pair's_order": {"agree": 1, "disagree": 0}, "mean_difference": 0.31, "mean_absolute_difference_as_percent_of_the_mean_size": 9.9, "mean_absolute_difference_in_changes_between_members_as_percent_of_their_mean_size": 22.2}}}]}